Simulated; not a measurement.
{"formula": "Cs2SiTeSe2", "space_group": "C2/m", "property": "electric field gradients and quadrupole couplings", "method": {"name": "r²SCAN+rVV10", "program": "dft", "known_error": "In our tests on 74 crystals, 83 quadrupole couplings of various elements lay typically 10% from the measured ones, and within 25% four times in five, though small ones can be far off."}, "notes": ["The gradients are for atoms at rest. Vzz is the tensor's principal value of largest size. A coupling is the size of eQVzz/h, for the isotope's tabulated quadrupole moment Q (Stone, IAEA, INDC(NDS)-0833, 2021). A site's number counts its element's sites in the structure's order.", "Spin–orbit coupling is left out, which can move the gradients at and beside Te. In our tests it moved some heavy elements' by next to nothing, and Bi's in Bi₂Se₃ by over half.", "The remaining notes are on the crystal's structure and ground state.", "The gap in r²SCAN+rVV10 is typically 20 to 30% too narrow, by our tests."], "values": {"sites": {"Cs1": {"Vzz_1e21_V_per_m2": 8.02, "asymmetry": 0.45, "Vzz_axis": "at 47° to its shortest bond (to Se)", "isotope": "133Cs", "quadrupole_coupling_size_MHz": 0.665, "highest_NQR_line_MHz": 0.14}, "Cs2": {"Vzz_1e21_V_per_m2": 4.06, "asymmetry": 0.34, "Vzz_axis": "at 56° to its shortest bond (to Se)", "isotope": "133Cs", "quadrupole_coupling_size_MHz": 0.336, "highest_NQR_line_MHz": 0.071}, "Si": {"Vzz_1e21_V_per_m2": -3.11, "asymmetry": 0.72}, "Te": {"Vzz_1e21_V_per_m2": 54.3, "asymmetry": 0.08}, "Se1": {"Vzz_1e21_V_per_m2": -29.4, "asymmetry": 0.51}, "Se2": {"Vzz_1e21_V_per_m2": 29.5, "asymmetry": 0.21}}}, "structure": {"cell": {"a": 14.291, "b": 7.519, "c": 10.442, "beta": 124.45}, "sites": [["Cs", "4i", 0.0743, 0, 0.3574], ["Cs", "4i", 0.2792, 0, 0.1626], ["Si", "4i", 0.3882, 0, 0.8255], ["Te", "4i", 0.3992, 0, 0.5991], ["Se", "4g", 0, 0.2696, 0], ["Se", "4i", 0.2152, 0, 0.7749]], "relaxed_in": "r²SCAN+rVV10", "starting_structure": "a calculated one from the Open Quantum Materials Database"}, "ground_state": {"method": "r²SCAN+rVV10", "program": "dft", "energy_above_hull_meV_per_atom": 0, "magnetic_order": "none"}, "run_times": {"this_property": ["r²SCAN+rVV10 single point with electric field gradients (12 atoms, 96 k-points): 17 s on 16 vCPUs (Intel Xeon)."]}}